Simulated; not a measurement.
{"formula": "CoB", "space_group": "Pnma", "property": "relaxed structure and ground state", "method": {"name": "revPBE", "program": "dft", "in_general": "The crystal is relaxed with density functional theory in a plane-wave PAW code, using revPBE, a GGA functional, with spin. DFT starts from a learned potential's guess (PET-MAD or PET-OMat) where that lies near the starting structure, and from the starting structure too where the guess goes far. A few collinear magnetic orders are tried wherever a moment survives, and the relaxation keeps the starting symmetry unless such an order lowers it. All this is at 0 K, for perfectly ordered crystals, without zero-point energy, spin–orbit coupling, a Hubbard U or long-range dispersion forces."}, "values": {"volume_Å3_per_atom": 7.85, "density_g_per_cm3": 7.38, "formation_energy_eV_per_atom": -0.374, "band_gap_eV": 0.0, "magnetic_order": "none"}, "structure": {"cell": {"a": 5.192, "b": 3.074, "c": 3.933}, "sites": [["Co", "4c", 0.177, 0.25, 0.1272], ["B", "4c", 0.0318, 0.25, 0.6237]], "relaxed_in": "revPBE", "starting_structure": "a measured one from the Crystallography Open Database", "before_relaxation": {"space_group": "Pnma", "cell": {"a": 5.243, "b": 3.037, "c": 3.948}, "sites": [["Co", "4c", 0.18, 0.25, 0.125], ["B", "4c", 0.037, 0.25, 0.64]]}}, "measured": ["Measured at an unlisted temperature: a = 5.243 Å, b = 3.037 Å and c = 3.948 Å (Wyckoff, Crystal Structures, volume 1, 1963; COD 9008945). The relaxed volume is 0.1% smaller. In the measured cell, the relaxed fractional coordinates put every atom within 0.07 Å of its measured place. One B atom's 2 nearest B in the measured crystal lie at a mean of 1.92 Å, and in the relaxed one the same atoms lie at a mean of 1.85 Å. Either the calculation or the measurement may be at fault, since published coordinates are often much less sure than the cell."], "notes_on_the_results": {"notes": ["Relaxed CoB: space group Pnma, 8 atoms in the primitive cell, 7.85 Å³ per atom, 7.38 g/cm³", "Neighbours: Co has 7 B (2 at 2.09, 3 at 2.12 and 2 at 2.16 Å) and 8 Co (2 at 2.60, 4 at 2.61 and 2 at 2.77 Å). B has 2 B at 1.85 Å (112° apart) and 7 Co (2 at 2.09, 3 at 2.12 and 2 at 2.16 Å).", "Formation energy: −0.374 eV per atom, from ferromagnetic hcp Co (space group P6_3/mmc) and α-rhombohedral B (space group R-3m).", "Magnetism: no moments. No lower state came from starting with parallel or opposed spins.", "Band gap (revPBE): none, as the valence and conduction bands overlap, by at least 0.13 eV. The density of states at the Fermi level, averaged over about 0.1 eV, is 0.15 per eV per atom."]}, "run_times": {"this_calculation": ["revPBE single point, 10 runs: from 5 s (8 atoms, 160 k-points, spin-polarised) to 15 s (16 atoms, 240 k-points, spin-polarised, light settings) on 4 vCPUs (AMD EPYC), summing to 1.7 min.", "revPBE relaxation (8 atoms, 600 k-points, 7 steps): 15 s on 4 vCPUs (AMD EPYC).", "revPBE single point with band energies, 3 runs (8 atoms, 672 k-points): from 6 s (bands at 14 k-points) to 12 s (bands at 550 k-points) on 4 vCPUs (AMD EPYC), summing to 24 s.", "revPBE single point with band energies (8 atoms, 672 k-points, bands at 1,737 k-points): 7 s on 16 vCPUs (AMD EPYC).", "Together these used 11 vCPU-minutes."]}}